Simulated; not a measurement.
{"fragment": "Ni(iPr-dad)", "formula": "NiC8H16N2", "abbreviations": {"iPr-dad": "1,4-diisopropyl-1,4-diazabutadiene, C8H16N2"}, "face": "δ-Ni₂Si(100)", "about": "Part of a network of reactions for the thermal atomic layer deposition of Ni2Si on itself. The slab was cut from the crystal at rev-vdW-DF2's lattice (a = 5.016, b = 3.715, c = 7.040 Å), and is 6.9 Å thick, with its lowest 44% of atoms held and Ni outermost. In rev-vdW-DF2 it had the lowest surface energy, by only 1 to 3%, of 57 endings of 9 low-index faces that aren't polar, each in its smallest cell, at chemical potentials midway between those of the film's equilibria with its two neighbouring solids. In rev-vdW-DF2's tests of this slab with Cl, CO and an adatom, a finer k-mesh than the energies' moved an energy of adsorption by up to 0.007 eV (0.5%), a wider cell (where the site was the same) by 0.009 eV (0.7%), and more held layers by 0.07 eV (5.0%), where the percentages are of those energies' mean size. The film is taken to be this form of the crystal, though it may grow in another, or be amorphous.", "method": "Plane-wave PAW DFT. rev-vdW-DF2 made the structures and vibrations, from starts that learned potentials proposed, and r²SCAN+rVV10, optB88-vdW and RPBE are single points on those structures. optB88-vdW is close kin to rev-vdW-DF2, so their agreement shows little, and RPBE has no dispersion, so it binds large fragments too weakly. A star marks what is adsorbed. Each fragment is alone in its cell on a clean face, where a film that grows is crowded and rough. Energies are electronic, with no zero-point energy unless they say so. The slab is Ni72Si36, with its lowest 48 atoms held, in a cell of 1.57 nm² by 25 Å, with a dipole correction. Its k-mesh is 2×2 shifted for structures and 2×2 shifted for energies, which are extrapolated from a Gaussian smearing of 0.2 eV. Each energy had a search for lower electronic states. rev-vdW-DF2's also tested for a magnet, and the other methods have spin only where it found one. Free molecules and solids were relaxed in rev-vdW-DF2 too, in cells and meshes of their own, and each method has one cutoff for them and the slab. Atoms count as bonded within 1.22 times the sum of their covalent radii plus 0.1 Å, and hollows of different stacking aren't told apart. Wavenumbers are with the slab held still, so by the reduced mass the stretch of a bond to one of its atoms is too low, by up to about half where that atom is much the lighter.", "search": "The learned potential PET-MAD relaxed 112 starts, which were made by docking it at random sites. It then tried 96 changes to the lowest. Another learned potential relaxed 144 more starts. DFT relaxed 4 of the proposed structures.", "known_errors": ["Against 9 binding energies of H, O and small molecules on Ru, Rh and Ir, derived from measurements, the mean absolute error was 0.33 eV (29% of the mean size) in rev-vdW-DF2, 0.49 (43%) in r²SCAN+rVV10, 0.33 (29%) in optB88-vdW and 0.29 (25%) in RPBE. In rev-vdW-DF2, all of them were too strong. RPBE's error is mostly that of NH₃ and two alkanes, which it binds too weakly or not at all. In rev-vdW-DF2, 7 differences between them of over 0.2 eV (0.61 on average) were 25% off, and 100% had the right sign. So rev-vdW-DF2 missed our pass mark (0.2 eV and 25%, with differences under 50% off and 85% right in sign). Trends between faces are barely tested. No measured case had a halogen, a precursor or a large ligand, or was on Mo or a compound.", "In all 26 whole reactions that were checked against tabulated enthalpies (of metal halides, carbonyls and RuO₄), all four methods put the way from the gaseous precursor to the film too far uphill, by a mean 1.6 to 1.9 eV a molecule (47% to 57% of the mean size). Their spread doesn't show this error, and how it's shared among the steps is unknown.", "A random 75 early fragments were searched again, about three times as hard and from another seed. In rev-vdW-DF2 that found a state over 0.1 eV lower (3% of a mean formation energy) in 6 of them, by at most 0.8 eV. The larger ones among them had had about 50 to 65 starts on PET-MAD, where later ones have 112."], "first_starts_that_became_something_else_on_PET-MAD": {"Ni(CH3CH(CH3)NCHCNCH(CH3)CH3)* + H*": 3, "NiH(CH3CH(CH3)NCHCNCH(CH3)CH3)*": 2}, "formation_energy_eV": {"reaction": "Ni(solid) + 8 CH4(g) + 2 NH3(g) → Ni(iPr-dad)* + 11 H2(g)", "rev-vdW-DF2": 5.56, "r²SCAN+rVV10": 6.33, "optB88-vdW": 5.5, "RPBE": 8.97, "range": "3.47 eV, 53% of their mean size (0.83 eV without RPBE)", "signs": "agree"}, "in_rev-vdW-DF2": {"bonded": "Ni to 2 Ni and 2 Si; N to 1 Ni (×2); C to 1 Ni (×2)", "bonds_to_the_slab_Å": {"Ni1–Si(s)": [2.31, 2.31], "Ni1–Ni(s)": [2.54, 2.67], "N12–Ni(s)": [1.98], "C13–Ni(s)": [2.06], "C15–Ni(s)": [2.06], "N17–Ni(s)": [1.98]}, "own_bonds_Å": {"C2–C6": 1.52, "C6–C8": 1.53, "Ni1–N12": 2.02, "C6–N12": 1.49, "N12–C13": 1.38, "C13–C15": 1.48, "Ni1–N17": 2.02, "C15–N17": 1.38, "N17–C18": 1.49, "C18–C20": 1.53, "C18–C24": 1.52}, "bader_charge_e": -0.33, "bader_charges_e": {"Ni1": 0.24, "C2": 0.01, "C6": 0.33, "C8": 0.03, "N12": -1.04, "C13": 0.32, "C15": 0.32, "N17": -1.04, "C18": 0.33, "C20": 0.03, "C24": 0.01}, "work_function_eV": {"clean": 4.96, "with_it": 4.05}, "d_band_centre_of_the_bonded_atoms_when_clean_eV": -1.56, "largest_move_of_a_slab_atom_Å": 0.28, "wavenumbers_cm-1": "58 65 69 73 76 98 127 145 188 199 209 218 228 236 262 266 275 298 314 338 384 398 444 517 534 554 566 631 735 802 808 854 889 899 909 922 922 959 971 1068 1094 1108 1109 1143 1146 1168 1198 1293 1295 1320 1327 1341 1343 1352 1360 1362 1382 1420 1425 1426 1431 1439 1441 1445 1452 2920 2920 2924 2925 2932 2934 2987 2988 3002 3005 3009 3010 3013 3014 3029 3044", "poses_and_their_eV_above_it_on_the_structures_mesh": [["Ni to 2 Ni and 2 Si; N to 1 Ni (×2); C to 1 Ni (×2)", 0.0], ["Ni to 3 Ni and 2 Si; N to 1 Ni; C to 1 Ni (×2); N to 1 Si", 0.06], ["Ni to 3 Ni and 2 Si; N to 1 Ni (×2)", 0.25], ["Ni to 3 Ni and 1 Si; N to 1 Ni (×2); C to 1 Ni (×2)", 0.29]], "structure_Å": "Ni1 0.00 0.00 0.57; C2 -1.98 3.21 3.00; H3 -1.89 4.00 2.24; H4 -2.99 3.27 3.44; H5 -1.26 3.39 3.80; C6 -1.81 1.83 2.37; H7 -2.63 1.67 1.65; C8 -1.87 0.71 3.42; H9 -2.82 0.77 3.97; H10 -1.80 -0.27 2.94; H11 -1.05 0.81 4.14; N12 -0.55 1.65 1.59; C13 0.60 2.33 1.90; H14 0.56 3.19 2.58; C15 1.85 1.54 1.90; H16 2.64 1.87 2.58; N17 1.73 0.21 1.59; C18 2.43 -0.86 2.37; H19 2.63 -1.67 1.65; C20 1.45 -1.39 3.42; H21 0.52 -1.75 2.93; H22 1.18 -0.60 4.14; H23 1.90 -2.23 3.96; C24 3.75 -0.42 2.99; H25 4.43 0.00 2.24; H26 4.24 -1.31 3.43; H27 3.61 0.31 3.80; Ni(s) -0.55 -0.88 -1.88; Ni(s) 0.77 1.22 -1.52; Si(s) 1.63 -0.87 -0.81; Si(s) -1.49 1.10 -0.81; Ni(s) -0.21 2.92 0.11; Ni(s) 2.73 1.06 0.11"}, "run_times": ["a search for a fragment's poses with the learned potential PET-MAD (135 atoms): 1,338 s on 16 vCPUs (AMD EPYC).", "relaxations with a learned potential, and not DFT (135 atoms): 34 s on one shared H100.", "rev-vdW-DF2 relaxation of a slab, 5 runs (108 to 135 atoms): 70 to 1,001 s each on 16 vCPUs (AMD EPYC, Intel Xeon).", "rev-vdW-DF2 single point on a slab, with a search for lower electronic states, 4 runs (108 to 135 atoms): 65 to 739 s each on 16 vCPUs (AMD EPYC).", "r²SCAN+rVV10 single point on a slab, with a search for lower electronic states, 2 runs (108 to 135 atoms): 248 to 272 s each on 16 vCPUs (AMD EPYC).", "optB88-vdW single point on a slab, with a search for lower electronic states, 2 runs (108 to 135 atoms): 52 to 76 s each on 16 vCPUs (AMD EPYC).", "RPBE single point on a slab, with a search for lower electronic states, 2 runs (108 to 135 atoms): 43 to 70 s each on 16 vCPUs (AMD EPYC).", "rev-vdW-DF2 force constants of an adsorbate by finite differences in the DFT code, 5 runs (135 atoms): 830 to 1,075 s each on 16 vCPUs (AMD EPYC)."]}